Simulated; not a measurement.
{"formula": "Au2(SeO3)2(SeO4)", "space_group": "Cmc2_1", "property": "electronic permittivity and Born charges", "method": {"name": "HSE06 perturbation theory, with the ions held, on the structure from r²SCAN+rVV10", "program": "dft", "known_error": "In our tests of HSE06 on 19 crystals without moments, the electronic permittivity was typically 2% from the measured one, and at worst 35% too low."}, "notes": ["The indices and the reflectance, at normal incidence, hold well below the gap and above the vibrations, and the polarisability is by Clausius and Mossotti's relation. A single permittivity is a mean over directions, and the single index and the reflectance follow from the mean electronic permittivity. The principal indices are listed lowest first, and the birefringence is their spread.", "Tensors have x along a and y in the plane of a and b, and a Born tensor is that of the atom at its site's listed position, with a row for each direction of the field. An element's sites are numbered in the structure's order.", "The structure's stability wasn't tested in HSE06.", "The values leave out spin–orbit coupling.", "The remaining notes are on the crystal's structure and ground state.", "In our tests on compounds of Rh, Ir, Pd, Pt or Au with oxygen or a halogen, the gap in r²SCAN+rVV10 was typically 30 to 50% narrower than HSE06's, which may itself be too wide."], "caution": "Some of these results are doubtful; see the notes after them.", "values": {"electronic_permittivity": 3.96, "refractive_index": 1.99, "principal_refractive_indices": [1.783, 1.969, 2.199], "birefringence": 0.416, "reflectance_below_the_gap": 0.11, "electronic_polarisability_Å3_per_formula_unit": 25.8, "electronic_permittivity_tensor": [[3.88, 0, 0], [0, 4.83, 0], [0, 0, 3.18]], "born_charges_e": [{"site": "Au", "mean": 2.62, "tensor": [[2.24, 0.02, -1.28], [-0.07, 3.96, -0.3], [-0.54, -0.09, 1.65]]}, {"site": "Se1", "mean": 3.86, "tensor": [[5.84, 0, 0], [0, 2.89, -0.05], [0, 0.75, 2.85]]}, {"site": "Se2", "mean": 3.15, "tensor": [[2.99, 0, -0.98], [-0.3, 4.31, 0], [0.09, -0.06, 2.14]]}, {"site": "O1", "mean": -1.29, "tensor": [[-1.61, 0, 0], [0, -0.98, 0.34], [0, 0.11, -1.28]]}, {"site": "O2", "mean": -1.33, "tensor": [[-1.56, 0, 0], [0, -1.09, -0.32], [0, -0.51, -1.35]]}, {"site": "O3", "mean": -1.66, "tensor": [[-2.94, -1.07, 0.61], [-0.56, -0.84, 0.07], [0.47, 0.22, -1.19]]}, {"site": "O4", "mean": -1.74, "tensor": [[-0.57, -0.42, 0.31], [0.04, -3.75, 1.54], [-0.15, 0.32, -0.89]]}, {"site": "O5", "mean": -1.62, "tensor": [[-0.64, -0.4, 0.34], [0.02, -3.36, 1.44], [-0.07, 0.27, -0.85]]}, {"site": "O6", "mean": -1.37, "tensor": [[-2.42, -0.07, 0.43], [-0.09, -0.73, 0.08], [0.09, -0.03, -0.98]]}]}, "structure": {"cell": {"a": 16.738, "b": 6.293, "c": 8.269}, "sites": [["Au", "8b", 0.1597, 0.0324, 0], ["Se", "4a", 0, 0.1351, 0.6558], ["Se", "8b", 0.1605, 0.4587, 0.3785], ["O", "4a", 0, 0.2349, 0.476], ["O", "4a", 0, 0.2897, 0.8111], ["O", "8b", 0.0793, 0.0362, 0.1783], ["O", "8b", 0.1533, 0.3461, 0.0219], ["O", "8b", 0.1698, 0.2776, 0.535], ["O", "8b", 0.2402, 0.0287, 0.8212]], "relaxed_in": "r²SCAN+rVV10", "starting_structure": "a measured one from the Crystallography Open Database"}, "ground_state": {"method": "r²SCAN+rVV10", "program": "dft", "energy_above_hull_meV_per_atom": 8, "magnetic_order": "none"}, "notes_on_the_results": {"notes": ["Light that passes straight through the layers has indices of 1.969 and 2.199, which differ by 0.229.", "Where the gap without exact exchange is narrow or closed, as it is here, HSE06's electronic permittivity can be far off."]}, "run_times": {"this_property": ["HSE06 single point (30 atoms, 3×3×3 k-mesh): 47 s on 16 vCPUs (AMD EPYC).", "HSE06 DFPT permittivity and Born charges with their ground state (30 atoms, 3×3×3 k-mesh, further k-points of its own for the field's response): 7.5 min on 32 vCPUs (Intel Xeon).", "Together these used 4.2 vCPU-hours."]}}